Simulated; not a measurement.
{"formula": "Y4Co7Si6", "space_group": "Im-3m", "property": "plasma frequency and Fermi velocity", "method": {"name": "r²SCAN", "program": "The DFT code and BoltzTraP2 26.3.1", "known_error": "In our tests on 28 metals, its plasma frequencies missed the measured ones by 13% in the median and were mostly too high, most of all in the magnets Fe and FeSn, at 1.7 and 2.6 times the measured."}, "notes": ["BoltzTraP2 interpolated the bands from 220 irreducible k-points. The sums over the Fermi surface are at 300 K, without spin–orbit coupling. The plasma frequency is Drude's, unscreened. All electrons are taken to have one mean free path λ, which isn't calculated. Correlations that make electrons heavier are left out.", "These are the figures of the magnetic order that is given, and can change much with that order.", "The remaining notes are on the crystal's structure and ground state.", "r²SCAN puts the magnetic metals Cr, Fe and Co too low in energy beside many of their compounds, so one that has been made can seem unstable, most of all where that element is among its competing phases.", "r²SCAN can give a metal moments that are too large, or that the real one lacks, and can choose the wrong order."], "structure": {"cell": {"a": 8.004}, "sites": [["Y", "8c", 0.25, 0.25, 0.25], ["Co", "2a", 0, 0, 0], ["Co", "12d", 0.25, 0, 0.5], ["Si", "12e", 0.3443, 0, 0]], "relaxed_in": "r²SCAN", "starting_structure": "a guess, made by putting other elements into a known structure and scaling its cell"}, "values": {"plasma_frequency_eV": 2.22, "rms_fermi_velocity_1e5_m_per_s": 2.17, "resistivity_times_mean_free_path_1e-16_ohm_m2": 23.1, "spin_polarisation_of_current_percent": -4}, "ground_state": {"method": "r²SCAN", "program": "dft", "energy_above_hull_meV_per_atom": 136, "magnetic_order": "ferromagnetic"}, "notes_on_the_results": {"notes": ["The mean plasma frequency is 1.54 eV for the majority spin and 1.60 eV for the minority spin, which add in squares. In these sums the two spins have 0.35 and 0.25 states per eV and atom, with root-mean-square velocities of 1.97 and 2.43 × 10⁵ m/s. With one relaxation time, the current's spin polarisation is 4%, in favour of the minority spin."]}, "run_times": {"this_property": ["r²SCAN single point with band energies, 7 runs (17 atoms, 8×8×8 k-mesh, spin-polarised): from 14 s (bands at 20 k-points) to 73 s (bands at 320 k-points) on 16 vCPUs, summing to 5.0 min.", "BoltzTraP2, band interpolation and Boltzmann transport, 4 runs (17 atoms): from 5 s (15 bands, 20 irreducible k-points) to 7 s (16 bands, 220 irreducible k-points) on 4 vCPUs (Intel Xeon), summing to 23 s.", "Together these used 81 vCPU-minutes."]}}